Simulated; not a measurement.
{"material": "Fm-3m Al(111) on Pm-3m Ti₃AlN(111)", "family": "joints between two conductors", "design": {"substrate": "Ti3AlN", "film": "Al", "fit": 1}, "method": "One abrupt interface between two stoichiometric slabs in vacuum, at 0 K, with the film strained to the substrate. Indices are on the axes of each space group's standard setting. Each crystal was relaxed beforehand in r²SCAN+rVV10 in VASP. The learned potential PET-MAD ranked its faces and endings, and with D3 chose the arrangement, and but for magnetic metals and some other magnets set the film's thinning and inner displacements and each slab's far face, which DFT holds as they are. r²SCAN+rVV10 in our DFT code (PAW, 480 eV, dipole correction) relaxed up to 6 Å on each side of the interface, and the same atoms of each slab alone, for up to three pairs of endings. The values are those of the pair with the highest work of separation less the cost of its two cuts, which is the potential's less what the bare slabs gain in DFT.", "check_against_measurements": {"summary": "The works were compared with published values for 30 pairs. The 6 pairs of solid elements, whose values rest on estimated surface energies, were 0.27 J/m² off (root mean square), but the 24 of a metal on a carbide, nitride or boride, mostly measured as liquid drops and then raised by 28% (the median by which the solid metals' calculated surface energies exceed their liquids' measured surface tensions), were 1.3 J/m² too high on average, and their differences hardly beat predicting none (1.15 against 1.26 J/m²). The work functions of 41 faces, nearly all of elements, were 0.31 eV off, and 0.11 eV too low on average. Works between other compounds, and the distance, are unchecked. About a fifth of the library was added after this comparison: most of its magnets, ordered alloys and semimetals, every crystal of over 24 atoms, and those with Pr, Nd or a noble gas.", "properties": {"work of separation": {"bar": "missed, with an error in a change of 1.18 J/m², against a bar of 0.45 and 1.44 for predicting no change", "least_change_taken_as_resolved": "1.45 J/m²"}, "contact potential": {"bar": "missed, with an error in a change of 0.41 eV, against a bar of 0.30 and 0.82 for predicting no change", "least_change_taken_as_resolved": "0.45 eV"}}}, "warnings": ["Nothing tests how far the two crystals would react in time, or whether this interface could be grown. Other faces, endings or oxygen contents can give very different values."], "substrate": {"formula": "Ti3AlN", "space_group": "Pm-3m", "lattice_lengths_A": [4.11, 4.11, 4.11], "face": "(111)", "cells_in_the_ending": 1, "outer_planes_before_relaxing": "Ti₃Al, N at 1.2 Å, Ti₃Al at 2.4 Å", "on_the_relaxed_bare_face": "each element's outermost atom lies at a depth of 0.0 Å for Al, 0.2 Å for Ti and 1.3 Å for N", "bare_work_function_eV": 4.63}, "film": {"formula": "Al", "space_group": "Fm-3m", "lattice_lengths_A": [3.978, 3.978, 3.978], "face": "(111)", "cells_in_the_ending": 1, "outer_planes_before_relaxing": "Al, Al at 2.3 Å", "note": "The lattice lengths are the unstrained crystal's, and the bare levels the strained film's.", "bare_work_function_eV": 4.09}, "fit": "13 cells of Al(111) on 3 of Ti₃AlN(111), with [3-41] along [1-21], in 87.8 Å² and 153 atoms; the film is strained by −0.7% and −0.7% in the plane and +0.7% along its normal", "values": {"work_of_separation_J_per_m2": 3.37, "shortest_distance_across_A": 2.61, "contact_potential_eV": -0.53}, "standard_errors": {}, "definitions": {"work_of_separation_J_per_m2": "The energy to part the interface into two relaxed slabs, with the film still strained.", "shortest_distance_across_A": "The shortest distance between an atom of the substrate and one of the film.", "contact_potential_eV": "The film's work function less the substrate's, on the bare faces that join."}, "search": ["the learned potential PET-MAD, with D3's dispersion, relaxed 32 placings of 2 pairs of endings, and has a work of separation of 3.42 J/m² for this one", "Ti₃AlN ends, before relaxing and in one cell of its face, in Ti₃Al, N at 1.2 Å, Ti₃Al at 2.4 Å"], "other_endings": ["in the same DFT with Ti₃AlN ending in N, Ti₃Al at 1.2 Å, N at 2.4 Å, which ranks 1.17 J/m² behind: contact potential −0.89 eV and work of separation 2.19 J/m², with a bare work function of 4.98 eV for Ti₃AlN and Al–N nearest across (its joined cell's furthest atom, of N, moved 0.45 Å)"], "bonding": "shortest distance across 2.61 Å (Al–Ti, the film's atom first); contacts within 1.17 times their covalent radii and 0.7 Å of both atoms' shortest: Al–Ti 30.8 per nm² at 2.61–3.27 Å, Al–Al 3.4 per nm² at 2.62–2.63 Å", "structure": {"cell_A": [[0.0, 10.066, 0.0], [-8.718, -5.033, 0.0], [0.0, 0.0, 38.4]], "symbols": "N Ti Ti Ti Al N Ti Ti Ti Al N Ti Ti Ti Al N Ti Ti Ti Al N Ti Ti Ti Al N Ti Ti Ti Al N Ti Ti Ti Al N Ti Ti Ti Al N Ti Ti Ti Al N Ti Ti Ti Al N Ti Ti Ti Al N Ti Ti Ti Al N Ti Ti Ti Al N Ti Ti Ti Al N Ti Ti Ti Al Al Al Al Al Al Al Al Al Al Al Al Al Al Al Al Al Al Al Al Al Al Al Al Al Al Al Al Al Al Al Al Al Al Al Al Al Al Al Al Al Al Al Al Al Al Al Al Al Al Al Al Al Al Al Al Al Al Al Al Al Al Al Al Al Al Al Al Al Al Al Al Al Al Al Al Al Al Al", "substrate_atoms": 75, "positions_from_the_learned_potential_A": [[-5.81, 0.0, 7.08], [-1.46, 0.85, 7.96], [-2.9, 3.34, 7.95], [-4.35, 0.85, 7.96], [-5.81, 3.36, 8.06], [-2.9, 1.68, 9.19], [-4.36, 2.52, 10.4], [-2.9, 0.0, 10.39], [-7.26, 2.52, 10.39], [-5.81, 0.0, 10.41], [-5.81, 3.36, 11.58], [-7.26, 4.19, 12.77], [-5.81, 1.68, 12.77], [-4.37, 4.19, 12.77], [-2.91, 1.68, 12.75], [-5.83, 0.0, 13.94], [-1.46, 0.83, 15.1], [-2.94, 3.33, 15.13], [-4.36, 0.81, 15.12], [-5.81, 3.36, 15.2], [-2.92, 1.65, 16.32], [-4.46, 2.26, 17.57], [-2.87, -0.06, 17.53], [-7.43, 2.73, 17.56], [-5.95, -0.0, 17.34], [-8.71, -5.03, 7.08], [-4.37, 5.88, 7.96], [-5.81, -1.69, 7.95], [-7.25, -4.19, 7.96], [-8.71, -1.67, 8.06], [-5.81, -3.35, 9.19], [-7.26, -2.51, 10.4], [-5.81, 5.04, 10.39], [-1.45, 2.52, 10.39], [-8.71, -5.03, 10.41], [-8.72, -1.68, 11.58], [-1.46, 4.18, 12.76], [-8.71, -3.36, 12.75], [-7.27, -0.84, 12.76], [-5.81, 6.71, 12.75], [-8.7, -5.02, 13.94], [-4.33, 5.88, 15.12], [-5.81, -1.69, 15.1], [-7.22, 5.85, 15.13], [-8.72, -1.68, 15.14], [-5.77, 6.71, 16.31], [-7.21, -2.42, 17.48], [-5.54, 5.07, 17.56], [-1.39, 2.42, 17.49], [-8.65, -4.91, 17.34], [-2.9, 5.04, 7.08], [-7.27, 0.85, 7.96], [-8.72, 3.34, 7.95], [-1.44, 5.88, 7.96], [-2.9, -1.67, 8.06], [-8.72, 1.68, 9.19], [-1.45, 7.56, 10.4], [-8.71, 0.0, 10.39], [-4.36, -2.51, 10.39], [-2.9, 5.04, 10.41], [-2.9, 8.39, 11.58], [-4.36, -0.84, 12.76], [-2.9, 6.7, 12.76], [-1.45, 9.23, 12.76], [-8.72, 1.68, 12.75], [-2.9, 5.02, 13.94], [-7.27, 0.87, 15.13], [-0.02, 8.4, 15.11], [-1.45, 5.88, 15.11], [-2.91, -1.68, 15.13], [-0.02, 6.74, 16.31], [-1.52, 7.55, 17.52], [-0.11, 5.03, 17.48], [-4.32, -2.46, 17.53], [-2.83, 4.92, 17.34], [-8.05, 1.05, 31.32], [-0.45, 4.92, 28.99], [-0.9, 6.47, 26.68], [-8.06, 1.05, 24.37], [-0.43, 4.92, 22.06], [-0.48, 6.49, 19.77], [-5.37, 1.82, 31.32], [-6.49, 0.66, 28.99], [-6.94, 2.21, 26.68], [-5.37, 1.82, 24.37], [-6.48, 0.59, 22.08], [-6.46, 1.94, 19.83], [-6.04, -0.89, 31.32], [-7.16, -2.05, 28.99], [-7.61, -0.5, 26.68], [-6.04, -0.89, 24.37], [-7.17, -2.07, 22.06], [-7.43, -0.65, 19.69], [-2.69, 2.6, 31.32], [-3.81, 1.43, 28.99], [-4.26, 2.98, 26.68], [-2.69, 2.6, 24.37], [-3.84, 1.45, 22.07], [-4.27, 3.5, 19.83], [-3.36, -0.11, 31.32], [-4.48, -1.28, 28.99], [-4.93, 0.27, 26.68], [-3.36, -0.11, 24.37], [-4.48, -1.3, 22.06], [-4.74, 0.04, 19.62], [-4.03, 7.24, 31.32], [-5.15, 6.08, 28.99], [-5.6, -2.44, 26.68], [-4.03, 7.24, 24.37], [-5.15, 6.04, 22.07], [-5.78, -2.82, 19.77], [-0.0, 3.37, 31.32], [-1.12, 2.21, 28.99], [-1.57, 3.76, 26.68], [-0.01, 3.37, 24.37], [-1.14, 2.23, 22.06], [-1.53, 3.97, 19.7], [-0.67, 0.66, 31.32], [-1.79, -0.5, 28.99], [-2.24, 1.05, 26.68], [-0.68, 0.66, 24.37], [-1.81, -0.49, 22.05], [-2.47, 1.38, 19.77], [-1.34, 8.02, 31.32], [-2.47, 6.85, 28.99], [-2.91, -1.66, 26.68], [-1.35, 8.02, 24.37], [-2.45, 6.86, 22.06], [-2.91, 8.39, 19.78], [-2.01, 5.31, 31.32], [-3.14, 4.14, 28.99], [-3.58, 5.69, 26.68], [-2.02, 5.31, 24.37], [-3.09, 4.19, 22.08], [-3.48, 5.94, 19.62], [-6.71, -3.6, 31.32], [-7.83, 5.3, 28.99], [-8.28, -3.21, 26.68], [-6.71, -3.6, 24.37], [-7.9, 5.32, 22.07], [-8.48, -3.3, 19.69], [-7.38, 3.76, 31.32], [-8.5, 2.59, 28.99], [-0.23, 9.18, 26.68], [-7.39, 3.76, 24.37], [-8.47, 2.61, 22.07], [-0.51, 9.13, 19.62], [-4.7, 4.53, 31.32], [-5.82, 3.37, 28.99], [-6.27, 4.92, 26.68], [-4.7, 4.53, 24.37], [-5.82, 3.37, 22.11], [-6.71, 4.63, 19.83]], "relaxed_positions_A": [[-5.81, 0.0, 7.08], [-1.46, 0.85, 7.96], [-2.9, 3.34, 7.95], [-4.35, 0.85, 7.96], [-5.81, 3.36, 8.06], [-2.9, 1.68, 9.19], [-4.36, 2.52, 10.4], [-2.9, 0.0, 10.39], [-7.26, 2.52, 10.39], [-5.81, 0.0, 10.41], [-5.81, 3.36, 11.58], [-7.25, 4.22, 12.77], [-5.83, 1.68, 12.77], [-4.35, 4.18, 12.77], [-2.91, 1.68, 12.75], [-5.82, -0.01, 13.95], [-1.49, 0.84, 15.11], [-2.93, 3.37, 15.17], [-4.34, 0.83, 15.07], [-5.81, 3.36, 15.16], [-2.94, 1.68, 16.34], [-4.56, 2.27, 17.45], [-3.0, -0.03, 17.49], [-7.38, 2.82, 17.44], [-5.9, -0.07, 17.42], [-8.71, -5.03, 7.08], [-4.37, 5.88, 7.96], [-5.81, -1.69, 7.95], [-7.25, -4.19, 7.96], [-8.71, -1.67, 8.06], [-5.81, -3.35, 9.19], [-7.26, -2.51, 10.4], [-5.81, 5.04, 10.39], [-1.45, 2.52, 10.39], [-8.71, -5.03, 10.41], [-8.72, -1.68, 11.58], [-1.46, 4.17, 12.77], [-8.7, -3.34, 12.78], [-7.29, -0.83, 12.78], [-5.81, 6.71, 12.75], [-8.72, -5.02, 13.96], [-4.36, 5.9, 15.07], [-5.8, -1.71, 15.11], [-7.26, 5.85, 15.16], [-8.72, -1.68, 15.19], [-5.8, 6.68, 16.34], [-7.21, -2.42, 17.5], [-5.5, 4.97, 17.45], [-1.4, 2.43, 17.5], [-8.73, -4.92, 17.42], [-2.9, 5.04, 7.08], [-7.27, 0.85, 7.96], [-8.72, 3.34, 7.95], [-1.44, 5.88, 7.96], [-2.9, -1.67, 8.06], [-8.72, 1.68, 9.19], [-1.45, 7.56, 10.4], [-8.71, 0.0, 10.39], [-4.36, -2.51, 10.39], [-2.9, 5.04, 10.41], [-2.9, 8.39, 11.58], [-4.37, -0.85, 12.76], [-2.9, 6.71, 12.76], [-1.45, 9.24, 12.76], [-8.71, 1.68, 12.75], [-2.89, 5.03, 13.96], [-7.23, 0.86, 15.16], [-0.01, 8.38, 15.07], [-1.43, 5.89, 15.11], [-2.9, -1.68, 15.16], [0.02, 6.73, 16.34], [-1.44, 7.66, 17.48], [-0.11, 5.04, 17.5], [-4.28, -2.57, 17.48], [-2.81, 5.0, 17.42], [-8.08, 1.07, 31.38], [-0.48, 4.93, 29.05], [-0.93, 6.48, 26.74], [-8.08, 1.06, 24.43], [-0.46, 4.92, 22.12], [-0.78, 6.43, 19.81], [-5.4, 1.84, 31.38], [-6.52, 0.67, 29.05], [-6.97, 2.23, 26.74], [-5.4, 1.84, 24.43], [-6.48, 0.63, 22.11], [-6.73, 2.08, 19.86], [-6.07, -0.87, 31.38], [-7.19, -2.04, 29.05], [-7.64, -0.48, 26.74], [-6.07, -0.87, 24.43], [-7.19, -2.05, 22.12], [-7.5, -0.56, 19.78], [-2.71, 2.61, 31.38], [-3.83, 1.45, 29.05], [-4.28, 3.0, 26.74], [-2.72, 2.61, 24.43], [-3.8, 1.45, 22.12], [-4.24, 3.22, 19.85], [-3.38, -0.1, 31.38], [-4.5, -1.26, 29.05], [-4.95, 0.29, 26.74], [-3.39, -0.1, 24.43], [-4.47, -1.26, 22.09], [-4.73, 0.31, 19.75], [-4.05, 7.26, 31.38], [-5.18, 6.1, 29.05], [-5.62, -2.42, 26.74], [-4.06, 7.26, 24.43], [-5.19, 6.1, 22.12], [-5.69, -2.5, 19.81], [-0.03, 3.39, 31.38], [-1.15, 2.22, 29.05], [-1.6, 3.77, 26.74], [-0.04, 3.39, 24.43], [-1.13, 2.23, 22.12], [-1.56, 3.88, 19.77], [-0.7, 0.68, 31.38], [-1.82, -0.49, 29.05], [-2.27, 1.06, 26.74], [-0.71, 0.68, 24.43], [-1.8, -0.5, 22.09], [-2.26, 1.17, 19.81], [-1.37, 8.03, 31.38], [-2.49, 6.87, 29.05], [-2.94, -1.65, 26.74], [-1.38, 8.03, 24.43], [-2.49, 6.86, 22.1], [-2.91, 8.4, 19.74], [-2.04, 5.32, 31.38], [-3.16, 4.16, 29.05], [-3.61, 5.71, 26.74], [-2.05, 5.32, 24.43], [-3.13, 4.19, 22.11], [-3.72, 5.83, 19.74], [-6.74, -3.58, 31.38], [-7.86, 5.32, 29.05], [-8.31, -3.19, 26.74], [-6.74, -3.58, 24.43], [-7.88, 5.31, 22.1], [-8.39, -3.26, 19.77], [-7.41, 3.78, 31.38], [-8.53, 2.61, 29.05], [-0.26, 9.2, 26.74], [-7.41, 3.77, 24.43], [-8.51, 2.59, 22.12], [-0.3, 9.0, 19.75], [-4.72, 4.55, 31.38], [-5.85, 3.38, 29.05], [-6.29, 4.94, 26.74], [-4.73, 4.55, 24.43], [-5.83, 3.38, 22.14], [-6.48, 4.82, 19.86]], "largest_force_eV_per_A": 0.038}, "run_times": ["structure search with the learned potential PET-MAD and D3 (153 atoms): 209 s on 16 vCPUs (Intel Xeon).", "r²SCAN+rVV10 relaxation of a slab in our DFT code, 5 runs (75 to 153 atoms): 20 to 495 s each on 16 vCPUs (AMD EPYC, Intel Xeon).", "r²SCAN+rVV10 single point of a slab in our DFT code, 5 runs (75 to 153 atoms): 21 to 207 s each on 16 vCPUs (AMD EPYC)."]}